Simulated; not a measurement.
{"formula": "LiAgInF6", "space_group": "P4_2nm", "property": "altermagnetism and spin splitting", "method": {"name": "r²SCAN", "program": "dft", "known_error": "Its classing of a given order agreed with a second analysis for all 137 antiferromagnets in our tests, so it is as sure as the calculated order and structure."}, "notes": ["In the calculated order, spins are opposed in half of the Ag–Ag pairs at 4.79 Å and in half at 6.11 Å. The real crystal's pattern can be another.", "The remaining notes are on the crystal's structure and ground state.", "r²SCAN can choose the wrong magnetic order, or give one to a crystal that really has none."], "caution": "The crystal's structure or ground state is in some doubt; see the notes after the results.", "values": {"is_altermagnet": false, "largest_spin_moment_within_a_sphere_μB": 0.59, "best_other_order_less_best_altermagnet_meV_per_magnetic_atom": -11}, "structure": {"cell": {"a": 4.791, "c": 10.173}, "sites": [["Li", "2a", 0, 0, 0], ["Ag", "2a", 0, 0, 0.3245], ["In", "2a", 0, 0, 0.6529], ["F", "4c", 0.1925, 0.1925, 0.8195], ["F", "4c", 0.1983, 0.1983, 0.1453], ["F", "4c", 0.2082, 0.2082, 0.5026]], "relaxed_in": "r²SCAN", "starting_structure": "a calculated one from the Alexandria database"}, "ground_state": {"method": "r²SCAN", "program": "dft", "energy_above_hull_meV_per_atom": 49, "magnetic_order": "antiferromagnetic"}, "notes_on_the_results": {"notes": ["It isn't an altermagnet, since a translation takes one spin's atoms to the other's, which makes the two spins' bands the same at every k-point. Of the orders that were searched, the best altermagnet lies 11 meV per Ag higher. That compares the best order of each sort on the structure and k-points of the search's rougher runs, and so leaves out what each gains by relaxing.", "The remaining notes are on the crystal's structure and ground state.", "Without a U, the gap in r²SCAN of a compound with moments on an open d shell can be several times too narrow."]}}